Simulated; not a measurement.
{"formula": "VMoO2", "space_group": "Pc", "property": "lattice thermal conductivity", "of": {"temperature_K": 600}, "method": {"name": "the phonons' Boltzmann equation with three-phonon, four-phonon and isotope scattering but none by spins, and wave-like tunnelling between branches, on forces from r²SCAN+U", "program": "Our DFT code, phono3py 4.13 and FourPhonon 1.3, with our own scripts for the force constants", "known_error": "Our test against measurement left out runs that failed such a check."}, "notes": ["Those differ slightly, which adds to the error of any difference between the runs, and can by itself fail a check.", "The crystal is taken as perfectly ordered, and any mixing of its elements on one kind of site, as in a solid solution, would usually lower the conductivity, and greatly if their masses differ widely.", "The forces are those of the antiferromagnetic state that was calculated, at 0 K. Heat that the spins carry is left out, and so is their scattering of phonons. That scattering would lower the lattice's part, above all where the spins are disordered. In our test at 300 K, MnF₂, MnO and MnTe, and NiO and Fe₂O₃ with a U, came out at 0.7 to 1.4 times their measured conductivities, but Cr₂O₃ at 3.4 times.", "An element's sites are numbered in the order in which the structure lists them.", "Wavevectors q are in the reciprocal axes of the conventional cell.", "The remaining notes are on the crystal's structure and ground state.", "In r²SCAN+U, our DFT code puts Mo₂O₃, of which our lists have no measured sample, 0.2 eV per Mo below a mixture of Mo and MoO₂, with the metal at its fitted energy. VASP, whose U acts on other orbitals, puts it 0.1 eV above. So the energy of a reaction in which trivalent Mo changes its valence is unsure by a few tenths of an eV per Mo, which can bear on the energy above the hull.", "The gap in r²SCAN+U may be too narrow, but a U on Mo or W can also open a gap in a crystal that is really a metal.", "r²SCAN+U can choose the wrong magnetic order, or give one to a crystal that really has none.", "With a U, an order of the d orbitals can distort a crystal far more than it really does."], "caution": "Some of these results are doubtful; see the notes after them.", "values": {"conductivity_W_per_m_K": null}, "structure": {"cell": {"a": 6.547, "b": 3.053, "c": 5.258, "beta": 106.36}, "sites": [["V", "2a", 0, 0.2474, 0], ["Mo", "2a", 0.4992, 0.2992, 0.5022], ["O", "2a", 0.162, 0.2367, 0.3845], ["O", "2a", 0.837, 0.2738, 0.6134]], "relaxed_in": "r²SCAN+U (U = 1 eV on V and 2.7 eV on Mo)", "starting_structure": "a calculated one from the Alexandria database"}, "ground_state": {"method": "r²SCAN+U", "program": "our DFT code", "energy_above_hull_meV_per_atom": 243, "magnetic_order": "antiferromagnetic"}, "notes_on_the_results": {"notes": ["The conductivity isn't settled, since the fitted force constants miss the harmonic forces by 5.1%, where the limit is 5%. That is a failure of the fit, which in a magnet or a metal can come of the electrons changing their state as the atoms move.", "The fitted force constants miss the cubic forces by 25.7%, where the limit is 25%. That is a failure of the fit, which in a magnet or a metal can come of the electrons changing their state as the atoms move. The solution itself came to 11.4 W/(m K), as a mean over directions. That and the figures below may be far off, and count as no values. The force constants were fitted to the forces in 86 randomly displaced supercells, without the long-range forces of Born charges, for which the crystal's gap in r²SCAN+U is too narrow.", "By direction, the solution came to 11.3 W/(m K) along a, 11.1 along b and 11.4 along c, and its principal values are 10.9, 11.1 and 12.1. The lowest lies 36° from a.", "The heat capacity is 3.08 MJ/(m³ K). In displacements as large as classical thermal motion's, the cubic forces are 25% of the harmonic ones. The strongest bonds set that figure, which says little of a loosely held atom. Over all the modes, most of which carry little heat, the phonons' widths are on average 1.9% of their frequencies. Four-phonon collisions make 9% of the scattering of those that carry the heat.", "Half of the heat is carried by phonons below 90 cm⁻¹, and nine tenths below 237, in a spectrum that reaches 648. Half is carried by free paths of over 26 nm, in modes that hold 2.4% of the heat capacity. Half is carried by phonons that are faster than 3.1 km/s, and half by those that live longer than 10.0 ps. These medians follow whichever modes still carry the heat, so more scattering can raise them.", "By frequency, in steps of 50 cm⁻¹ from zero, the shares of the heat are 19, 38, 23, 7, 4, 3 and 2%, with 3% above 350. By branch, counted from the lowest at each wavevector, the first 6 carry 25, 23, 21, 5, 3 and 3%, and the other 18 together 19%.", "These are the 8 modes with the largest shares of the heat on this mesh of 1,071 wavevectors, each with its number of equivalent wavevectors, its frequency, speed and lifetime, and their joint share: branch 1 at q = (0, 0, 1/9), ×2, 25 cm⁻¹, 4.9 km/s, 71 ps, 2.2%; branch 3 at q = (1/7, 1/17, 0), ×4, 70 cm⁻¹, 7.4 km/s, 13 ps, 1.6%; branch 3 at q = (0, 0, 1/9), ×2, 44 cm⁻¹, 5.7 km/s, 31 ps, 1.3%; branch 3 at q = (0, 1/17, 0), ×2, 37 cm⁻¹, 5.4 km/s, 38 ps, 1.2%; branch 3 at q = (0, 1/17, 1/9), ×4, 58 cm⁻¹, 5.3 km/s, 20 ps, 1.2%; branch 3 at q = (1/7, 0, 0), ×2, 64 cm⁻¹, 8.2 km/s, 13 ps, 1.2%; branch 3 at q = (1/7, 0, −1/9), ×2, 56 cm⁻¹, 6.4 km/s, 21 ps, 1.2%; branch 1 at q = (0, 1/17, 0), ×2, 19 cm⁻¹, 2.9 km/s, 120 ps, 1.1%. The modes nearest Γ also stand for the longer waves that the mesh misses, so their shares, and those of the lowest frequencies, depend on the mesh.", "It would be 10% higher without four-phonon scattering, 6% higher with one isotope of each element, and the same by relaxation times, which treat every collision as resisting the flow. Tunnelling between modes gives 3% of it, or 0.30 W/(m K), which is left out of the shares of the heat above. Our own correction for the longest sound waves, which phono3py's mesh samples poorly, gives 9% of the conductivity. In grains of 100 nm, whose walls scatter every phonon, it is 8.28 W/(m K), or 73% as much. Of the heat in those grains, tunnelling aside, half is carried below 108 cm⁻¹ and nine tenths below 273, and the lowest three branches carry 61%. With the bulk crystal's tunnelling, the conductivity within such a grain is 7.69 W/(m K) along a, 8.36 along b and 8.81 along c. Tunnelling isn't calculated again for the mean values without four-phonon scattering, with one isotope of each element and in grains, but is held at 0.30 W/(m K).", "By the fitted force constants, the lowest optical mode at Γ is 121 cm⁻¹, moving the atoms mostly along b, with 47% of its kinetic energy on Mo, 39% on V and 13% on O; and the lowest mode of the waves that double the cell, at q = (1/2, 0, 0), is 60 cm⁻¹, moving the atoms mostly along b, with 66% of its kinetic energy on V and 34% on O (17% on O1 and 17% on O2).", "A separate calculation of its harmonic spectrum, by frozen waves, found no imaginary mode at its own wavevectors.", "The remaining notes are on the crystal's structure and ground state.", "The crystal's relaxation began in space group R-3m with 4 atoms in the primitive cell, and didn't keep that symmetry.", "The lowest calculated mixture of competing phases rests on the fitted energy of Mo, with which that metal's compounds are usually off by 0.1 eV for each of its atoms, and seldom by over 0.3. Alloys and other metal-rich compounds of Mo are left out in r²SCAN+U, and one of them might lower the mixture.", "A U works against bonds between atoms of Mo or W, and favours moments in their place: in our tests with r²SCAN, it removed the pairs of MoO₂'s measured structure, and took the real La₂Mo₂O₇ from 9 to 67 meV per atom above the hull. Here such atoms have moments and lie near enough to bond, so those moments, the structure and any gap may be false, and the crystal may seem more stable than it is."]}, "run_times": {"this_property": ["Drawing of randomly displaced supercells: 2 s on 4 vCPUs (Intel Xeon).", "Our DFT code, r²SCAN+U single point, 89 runs (spin-polarised): from 1.8 min (48 atoms, 32 k-points) to 26 min (80 atoms, 30 k-points) on 16 vCPUs (AMD EPYC), summing to 12 h.", "Our DFT code, r²SCAN+U single point, with its SCF unconverged (80 atoms, 18 k-points, spin-polarised): 33 min on 16 vCPUs (AMD EPYC).", "Our DFT code, r²SCAN+U single point (80 atoms, 18 k-points, spin-polarised): 68 min on 32 vCPUs (Intel Xeon).", "phono3py and FourPhonon, phonon Boltzmann transport with three-phonon scattering and randomly sampled four-phonon processes, after a fit of force constants to given forces (8 atoms, 1,071 three-phonon q-points): 7.0 min on 16 vCPUs (Intel Xeon).", "Together these used 243 vCPU-hours."]}}